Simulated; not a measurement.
{"formula": "Li2SnSiS4", "space_group": "Cm", "property": "relaxed structure and formation energy", "method": {"name": "r²SCAN", "program": "dft", "known_error": "On compounds other than oxides and halides in our tests, it missed measured formation enthalpies by 0.06 eV per atom and volumes by 1.6% on average. Its competing phases and elements may have used any of our builds. Put on one zero, their energies agreed within 0.13 meV per atom in nine of ten, but about one magnetic run in fifty ended in another state."}, "notes": ["A learned potential took the relaxation's first steps, and DFT finished it. No distortion of lower symmetry was looked for, except any that an order of spins or orbitals brings, so the crystal may be unstable against one.", "The values with spin–orbit coupling rest on a further run, with no atom moved. All the others leave it out.", "The hull is built from a list of measured and predicted phases of these elements, in the same method. Most of those were relaxed by a learned potential and then loosely by DFT, which in a few left the potential's cell as it was.", "A label such as S1 counts that element's sites, in the structure's order.", "The gap in r²SCAN is typically 20 to 30% too narrow, by our tests.", "With spin–orbit coupling a gap in r²SCAN is usually too narrow, so it needn't be nearer the real one than the gap without."], "values": {"formation_energy_eV_per_atom": -1.014, "energy_above_hull_meV_per_atom": 13, "cohesive_energy_eV_per_atom": 3.88, "band_gap_eV": 2.44, "gap_is_direct": false, "least_direct_gap_eV": 2.51, "density_g_per_cm3": 2.85, "volume_Å3_per_atom": 21.01, "magnetic_order": "none", "formation_energy_with_spin_orbit_eV_per_atom": -1.011, "band_gap_with_spin_orbit_eV": 2.29, "least_direct_gap_with_spin_orbit_eV": 2.35, "dimensions_of_bonding": 3, "is_polar": true, "nearest_neighbours_Å": {"Si–S": 2.12, "Li–S": 2.46, "Sn–S": 2.66}, "neighbours": {"Li": "4 S (1 at 2.46, 2 at 2.48 and 1 at 2.49 Å) [LiS₄, with angles of 89 to 144°]", "Sn": "4 S (1 at 2.66, 1 at 2.68 and 2 at 2.93 Å) [SnS₄, all to one side, with angles of 76, 87, 99 and 146°; 1 more S at 3.36 Å]", "Si": "4 S (2 at 2.12 and 2 at 2.15 Å) [SiS₄ tetrahedron, angles 105 to 111°]", "S1": "1 Si at 2.15 Å, 2 Li at 2.48 Å and 1 Sn at 2.68 Å", "S2": "1 Si at 2.15 Å, 2 Li at 2.46 Å and 1 Sn at 2.66 Å", "S3": "1 Si at 2.12 Å, 2 Li at 2.48 and 2.49 Å and 1 Sn at 2.93 Å"}, "shortest_distances_of_other_pairs_Å": {"Li–Sn": 3.65, "Li–Si": 3.7, "Sn–Si": 3.79}, "lowest_mixture_of_other_formulas": [{"formula": "Li2SiS3", "space_group": "Cmc2_1", "share_of_atoms": 0.75, "formation_energy_eV_per_atom": -1.208, "structure_is_from": "the Materials Project"}, {"formula": "SnS", "space_group": "Pnma", "share_of_atoms": 0.25, "formation_energy_eV_per_atom": -0.488, "structure_is_from": "the Materials Project"}], "energy_above_that_mixture_meV_per_atom": 13}, "structure": {"cell": {"a": 8.253, "b": 9.085, "c": 5.903, "beta": 130.58}, "sites": [["Li", "4b", 0, 0.2468, 0], ["Sn", "2a", 0.0512, 0, 0.5317], ["Si", "2a", 0.4823, 0, 0.4746], ["S", "2a", 0.1551, 0, 0.0672], ["S", "2a", 0.4684, 0, 0.8252], ["S", "4b", 0.1441, 0.3087, 0.5107]], "relaxed_in": "r²SCAN", "before_relaxation": {"source": "a calculated one from the Open Quantum Materials Database", "space_group": "Cm", "cell": {"a": 8.064, "b": 9.097, "c": 5.91, "beta": 130.06}, "sites": [["Li", "4b", 0, 0.2472, 0], ["Sn", "2a", 0.0455, 0, 0.5311], ["Si", "2a", 0.4866, 0, 0.4783], ["S", "2a", 0.1532, 0, 0.0761], ["S", "2a", 0.4818, 0, 0.8377], ["S", "4b", 0.1498, 0.3077, 0.5071]]}}, "notes_on_the_results": {"notes": ["Through its 4 S, Li shares an edge with 1 Sn, and corners with 4 Li (Li–S–Li 129 to 138°), 2 Sn and 4 Si. Through its 4 S, Sn shares edges with 2 Li, and corners with 4 Li and 4 Si. Through its 4 S, Si shares corners with 8 Li and 4 Sn.", "The formation energy is relative to bcc Li, grey Sn, diamond Si and orthorhombic S₈.", "Another structure of this formula, one from the Materials Project in space group I-42m, lies 17 meV per atom above the crystal.", "No moments survive from a start with parallel spins.", "The band gap is indirect, from the zone-boundary point k = (0.5, 0.5, 0) to a point near k = (0.81, 0, −0.56). The least direct gap lies at a point near k = (0.1, 0.61, −0.48). Here k is in the reciprocal axes of the conventional cell."]}, "run_times": {"relaxation_and_ground_state": ["The learned potential PET-MAD, first guess at the structure, which DFT may not use (8 atoms): 14 s on 4 vCPUs (AMD EPYC).", "r²SCAN single point, 3 runs (8 atoms): from 10 s (36 k-points) to 15 s (224 k-points) on 4 vCPUs (Intel Xeon), summing to 40 s.", "r²SCAN relaxation (8 atoms, 60 k-points, 8 steps): 29 s on 4 vCPUs (Intel Xeon).", "r²SCAN single point with band energies, 4 runs (8 atoms, 60 k-points): from 4 s (bands at 15 k-points) to 26 s (bands at 81 k-points) on 4 vCPUs, summing to 62 s.", "r²SCAN+SOC single point with band energies (8 atoms, 36 k-points, bands at 13 k-points): 7 s on 4 vCPUs (AMD EPYC).", "r²SCAN+SOC single point with band energies (8 atoms, 36 k-points, with a search for the band edges over many further k-points): 4 s on 16 vCPUs (AMD EPYC).", "Together these used 11 vCPU-minutes."]}}